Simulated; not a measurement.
{"formula": "TaNb6In", "space_group": "Pm-3", "property": "relaxed structure and formation energy", "method": {"name": "r²SCAN", "program": "dft", "known_error": "On alloys and other crystals with few anions or none in our tests, it missed measured formation enthalpies by 0.05 eV per atom and volumes by 1.5% on average. Its competing phases and elements may have used one too. Put on one zero, their energies agreed within 0.13 meV per atom in nine of ten, but about one magnetic run in fifty ended in another state."}, "notes": ["A learned potential took the relaxation's first steps, and DFT finished it. No distortion of lower symmetry was looked for, except any that an order of spins or orbitals brings, so the crystal may be unstable against one.", "The values with spin–orbit coupling rest on a further run, with no atom moved. All the others leave it out.", "The hull is built from a list of measured and predicted phases of these elements, in the same method. Most of those were relaxed by a learned potential and then loosely by DFT, which in a few left the potential's cell as it was.", "In our tests the cohesive energies of 22 transition metals missed by 0.4 eV per atom on average, and a compound carries its elements' errors in proportion.", "The states at the Fermi level are averaged over about 0.1 eV.", "The formation energy is relative to bcc Ta, bcc Nb and tetragonal In.", "Our list of phases has no other structure of this formula, so none was compared."], "structure": {"cell": {"a": 5.289}, "sites": [["Ta", "1a", 0, 0, 0], ["Nb", "6f", 0.2429, 0, 0.5], ["In", "1b", 0.5, 0.5, 0.5]], "relaxed_in": "r²SCAN", "before_relaxation": {"source": "a calculated one from the Open Quantum Materials Database", "space_group": "Pm-3", "cell": {"a": 5.308}, "sites": [["Ta", "1a", 0, 0, 0], ["Nb", "6f", 0.244, 0, 0.5], ["In", "1b", 0.5, 0.5, 0.5]]}}, "values": {"formation_energy_eV_per_atom": -0.064, "energy_above_hull_meV_per_atom": 0, "cohesive_energy_eV_per_atom": 6.18, "band_gap_eV": 0.0, "states_at_fermi_level_per_eV_per_atom": 0.73, "unenhanced_sommerfeld_coefficient_mJ_per_K2_per_mol_of_atoms": 1.71, "density_g_per_cm3": 9.57, "volume_Å3_per_atom": 18.5, "magnetic_order": "none", "formation_energy_with_spin_orbit_eV_per_atom": -0.068, "band_gap_with_spin_orbit_eV": 0.0, "states_at_fermi_level_with_spin_orbit_per_eV_per_atom": 0.73, "dimensions_of_bonding": 3, "is_polar": false, "nearest_neighbours_Å": {"Nb–Nb": 2.57, "Ta–Nb": 2.94, "Nb–In": 2.97}, "neighbours": {"Ta": "12 Nb at 2.94 Å [distorted icosahedron]", "Nb": "10 Nb (1 at 2.57, 1 at 2.72 and 8 at 3.24 Å), 2 Ta at 2.94 Å and 2 In at 2.97 Å", "In": "12 Nb at 2.97 Å [icosahedron]"}, "lowest_mixture_of_other_formulas": [{"formula": "TaNb12In3", "space_group": "Pmmm", "share_of_atoms": 0.667, "formation_energy_eV_per_atom": -0.071, "structure_is_from": "Alexandria"}, {"formula": "Nb", "share_of_atoms": 0.25}, {"formula": "Ta", "space_group": "P-42_1m", "share_of_atoms": 0.083, "formation_energy_eV_per_atom": -0.01, "lies_below_the_elements_reference": true, "structure_is_from": "the Materials Project"}], "energy_above_that_mixture_meV_per_atom": -17}, "notes_on_the_results": {"notes": ["The relaxed crystal is itself among the listed phases, one from OQMD.", "No lower state came from starting with parallel spins."]}, "run_times": {"relaxation_and_ground_state": ["The learned potential PET-MAD, first guess at the structure, which DFT may not use (8 atoms): 11 s on 4 vCPUs (AMD EPYC).", "r²SCAN single point, 5 runs (8 atoms): from 6 s (54 k-points, spin-polarised) to 13 s (250 k-points, spin-polarised, light settings) on 4 vCPUs (AMD EPYC), summing to 49 s.", "r²SCAN relaxation (8 atoms, 250 k-points, 5 steps): 7 s on 4 vCPUs (AMD EPYC).", "r²SCAN single point with band energies (8 atoms, 432 k-points, bands at 98 k-points): 17 s on 4 vCPUs (AMD EPYC).", "r²SCAN single point with density of states (8 atoms, 128 k-points, 1,024-point k-mesh for the density of states): 8 s on 4 vCPUs (AMD EPYC).", "r²SCAN+SOC single point with density of states (8 atoms, 128 k-points, 1,024-point k-mesh for the density of states): 12 s on 16 vCPUs (AMD EPYC).", "Together these used 9.3 vCPU-minutes."]}}